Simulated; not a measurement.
{"formula": "K2MnCl4", "space_group": "P2_1/c", "property": "Bader charges", "method": {"name": "r²SCAN+U+rVV10 (U = 1.7 eV on Mn), with Bader's analysis of the density", "program": "our DFT code", "known_error": "In our tests on over 100 crystals, our DFT code's and VASP's mean charges of an element differed by 0.01 e in the median, and by about 0.3 e at most, in perchlorates, where our DFT code's match a calculation with all the electrons."}, "notes": ["A Bader charge is not an oxidation state: in a salt it's usually smaller, and in an alloy it also counts how the atoms share the space.", "Our own script averages the atoms' charges, and gives any maximum of the density on a bond between two like atoms of a non-metal or metalloid to those atoms.", "The remaining notes are on the crystal's structure and ground state.", "In our tests on five chlorides and bromides, the gap in r²SCAN with a U was up to 1.5 eV too narrow.", "r²SCAN+U+rVV10 can choose the wrong magnetic order, or give one to a crystal that really has none."], "caution": "The crystal's structure or ground state is in some doubt; see the notes after the results.", "structure": {"cell": {"a": 6.871, "b": 9.507, "c": 12.711, "beta": 106.78}, "sites": [["K", "4e", 0.0846, 0.0898, 0.3318], ["K", "4e", 0.2713, 0.6437, 0.5075], ["Mn", "4e", 0.3863, 0.1525, 0.6817], ["Cl", "4e", 0.1911, 0.1462, 0.1068], ["Cl", "4e", 0.263, 0.6964, 0.7797], ["Cl", "4e", 0.2859, 0.541, 0.0628], ["Cl", "4e", 0.288, 0.1041, 0.8426]], "relaxed_in": "r²SCAN+U+rVV10 (U = 1.7 eV on Mn)", "starting_structure": "a guess, made by putting other elements into another crystal's structure, and relaxing or resizing it with learned potentials"}, "values": {"mean_charges_e": {"K": 0.87, "Mn": 1.4, "Cl": -0.78}, "mean_basin_volumes_Å3": {"K": 21.4, "Mn": 14.0, "Cl": 35.4}}, "ground_state": {"method": "r²SCAN+U+rVV10", "program": "our DFT code", "energy_above_hull_meV_per_atom": 35, "magnetic_order": "ferromagnetic", "kind_of_order_is_decided_in_this_method": false}, "notes_on_the_results": {"notes": ["The remaining notes are on the crystal's structure and ground state.", "Another structure of this formula, one built by analogy with a form of Rb₂MnCl₄, in space group I4/mmm, lies 15 meV per atom below the crystal.", "The magnetic order is undecided, since the lowest states are too close to rank with confidence.", "The gap depends on the order: in r²SCAN+U+rVV10 and on the same k-points, another state, with opposed spins and no net moment, has a gap that is 0.27 eV wider."]}, "run_times": {"this_property": ["Our DFT code, r²SCAN+U+rVV10 single point with Bader charges (28 atoms, 48 k-points, spin-polarised): 1.7 min on 16 vCPUs (Intel Xeon)."]}}